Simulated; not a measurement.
{"formula": "RuO(SO4)", "space_group": "C2/c", "property": "magnetic ground state among collinear orders", "method": {"name": "r²SCAN", "program": "dft", "known_error": "On insulators without a U in our tests, it told rightly whether a magnet has a net moment or is an antiferromagnet in 124 of 135, missed measured ordered moments by 0.4 μB on average, and gave an order to 9 of 22 that really have none. Its competing phases and elements may have used one too. Put on one zero, their energies agreed within 0.13 meV per atom in nine of ten, but about one magnetic run in fifty ended in another state."}, "notes": ["The moments are spins alone, and a site's is that within a sphere whose radius is about 0.4 of its atom's shortest bond. That holds only a third to three quarters of a 4d or 5d ion's spin."], "caution": "Some of these results are doubtful; see the notes after them.", "values": {"magnetic_order": "antiferromagnetic", "kind_of_order_is_decided_in_this_method": true, "net_moment_μB_per_formula_unit": 0.0, "site_moments_μB": {"Ru": [0.6, -0.6]}, "list_of_orders": [{"order": "the ground state's order (spins opposed in all of the Ru–Ru pairs at 3.57 Å)", "energy_meV_per_magnetic_atom": -70}, {"order": "no moments", "energy_meV_per_magnetic_atom": 0}]}, "structure": {"cell": {"a": 7.299, "b": 7.083, "c": 7.156, "beta": 119.5}, "sites": [["Ru", "4a", 0, 0, 0], ["S", "4e", 0, 0.3949, 0.25], ["O", "4e", 0, 0.9433, 0.25], ["O", "8f", 0.0139, 0.2803, 0.4292], ["O", "8f", 0.1807, 0.4734, 0.8326]], "relaxed_in": "r²SCAN", "starting_structure": "a calculated one from the Alexandria database"}, "ground_state": {"method": "r²SCAN", "program": "dft", "energy_above_hull_meV_per_atom": 9}, "notes_on_the_results": {"notes": ["By their coarse meshes of k-points, the list's energies can be several meV off.", "The crystal lies 9 meV per atom above another structure of this formula, one from our own calculations in space group C2/c too but with its atoms arranged differently.", "Spins are opposed in all of the Ru–Ru pairs at 3.58 Å and in half at 5.08 Å. The spins form alternating (1 0 −1) layers, 3.1 Å apart. The pairs that O bridges at over 140° are Ru–O–Ru at 3.58 Å (155°), all opposed.", "This is the lowest state found from ten collinear starts. The list's distances and energies, per Ru, are from rougher runs with fewer k-points, on the structure relaxed from parallel spins. With the two compared states relaxed and with the full k-points, this state lies 74 meV per Ru below the state without moments. In the list, the state at 0 is a metal.", "Without a U, the gap in r²SCAN of a compound with moments on an open d shell can be several times too narrow.", "The ground state leaves out spin–orbit coupling, which is strong on Ru, and can change or remove the moments, and with them the order and any gap."]}}